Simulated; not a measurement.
{"formula": "Li2SrMnCl8", "space_group": "P-1", "property": "magnetic ground state among collinear orders", "method": {"name": "r²SCAN+U+rVV10 (U = 1.7 eV on Mn)", "program": "dft", "known_error": "On oxides and halides with a U in our tests, it told rightly whether a magnet has a net moment or is an antiferromagnet in 158 of 184, missed measured ordered moments by 0.3 μB on average, and gave an order to 10 of 11 that really have none. Its competing phases and elements may have used any of our builds. Put on one zero, their energies agreed within 0.13 meV per atom in nine of ten, but about one magnetic run in fifty ended in another state."}, "notes": ["The moments are spins alone, and a site's is that within a sphere whose radius is about 0.4 of its atom's shortest bond.", "A label such as Cl1 counts that element's sites, in the structure's order.", "In our tests on five chlorides and bromides, the gap in r²SCAN with a U was up to 1.5 eV too narrow."], "caution": "Some of these results are doubtful; see the notes after them.", "structure": {"cell": {"a": 6.094, "b": 6.335, "c": 8.074, "alpha": 65.92, "beta": 89.47, "gamma": 81.3}, "sites": [["Li", "2i", 0.4771, 0.3134, 0.2004], ["Sr", "1a", 0, 0, 0], ["Mn", "1b", 0, 0, 0.5], ["Cl", "2i", 0.0747, 0.2746, 0.2165], ["Cl", "2i", 0.154, 0.2029, 0.6342], ["Cl", "2i", 0.3343, 0.7787, 0.5149], ["Cl", "2i", 0.4332, 0.7234, 0.0707]], "relaxed_in": "r²SCAN+U+rVV10 (U = 1.7 eV on Mn)", "starting_structure": "a calculated one from the Alexandria database"}, "values": {"magnetic_order": "antiferromagnetic", "kind_of_order_is_decided_in_this_method": false, "net_moment_μB_per_formula_unit": 0.0, "site_moments_μB": {"Mn": [3.16, -3.16], "Cl1": [0.06, -0.06], "Cl2": [0.05, -0.05], "Cl3": [0.04, -0.04]}, "list_of_orders": [{"order": "the ground state's order (spins opposed in none of the Mn–Mn pairs at 6.09 Å, none at 6.34 Å and all at 7.97 Å)", "energy_meV_per_magnetic_atom": -0.3}, {"order": "parallel spins", "energy_meV_per_magnetic_atom": 0}, {"order": "spins opposed in none of the Mn–Mn pairs at 6.09 Å, all at 6.34 Å and all at 7.97 Å", "energy_meV_per_magnetic_atom": 0.5}, {"order": "spins opposed in all of the Mn–Mn pairs at 6.09 Å, none at 6.34 Å and all at 7.97 Å", "energy_meV_per_magnetic_atom": 0.6}]}, "ground_state": {"method": "r²SCAN+U+rVV10", "program": "dft", "energy_above_hull_meV_per_atom": 76}, "notes_on_the_results": {"notes": ["By their coarse meshes of k-points, the list's energies can be several meV off.", "The magnetic order is undecided, since the lowest states are too close to rank with confidence. One of them has a net moment of 3.0 μB per formula unit, and the values are for another. Spins are parallel out to 6.34 Å, and opposed in all of the Mn–Mn pairs at 7.97 Å and in all at 8.07 Å. The spins form alternating (001) layers, 7.4 Å apart. With its spins parallel, the net moment is 3.00 μB per formula unit, which counts the spin outside the spheres too.", "This is the lowest state found from 12 collinear starts. The list's distances and energies, per Mn, are from rougher runs with fewer k-points, on the structure relaxed from parallel spins. With the full k-points, and relaxed only where that promised a gain, this state lies 0.3 meV per Mn below parallel spins. Relaxing this order promised next to no gain, so its structure is the one to which the parallel start relaxed. The gap depends on the order: in r²SCAN+U+rVV10 and on the same k-points, another state, with a net moment of 3.0 μB per formula unit, has a gap that is 0.20 eV narrower. The list leaves out further states, from +0.7 up."]}}